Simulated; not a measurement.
{"material": "amorphous Al₅₄B₂₅Si₁₆Sr₅ oxide", "nominal_atomic_percent": {"Al": 21.14, "B": 9.78, "O": 60.86, "Si": 6.26, "Sr": 1.96}, "how_its_cells_were_made": "The learned potential PET-MAD-S 1.6 cooled 6 melts of about 100 atoms (starting temperature 3200 to 4100 K) at 88 to 110 K/ps, with its pressure corrected to DFT's, to 45% of their starting temperature, and then to 300 K in a few ps. VASP, in r²SCAN+rVV10 without spin, then relaxed each glass's atoms and volume at 0 K. Springs kept the hot anions from pairing. So fast a quench leaves more disorder than a real glass has, and the composition may really crystallise or unmix.", "cell": "Number 4 of 6. One cell's values scatter about the glass's.", "atoms_in_the_cell": {"Al": 22, "B": 10, "O": 62, "Si": 6, "Sr": 2}, "structure": {"method": "A learned potential's quench, last relaxed in r²SCAN+rVV10 by our DFT code.", "cubic_cell_side_angstrom": 10.622, "positions_angstrom": {"Al": [[1.13, 8.59, 0.5], [6.36, 4.43, 4.16], [2.2, 9.73, 5.82], [7.53, 2.02, 5.79], [3.75, 5.35, 2.64], [6.3, 9.28, 1.99], [5.58, 10.03, 5.0], [1.49, 2.04, 7.06], [0.46, 2.45, 1.36], [9.89, 6.61, 8.37], [10.58, 5.52, 0.32], [6.82, 1.34, 3.3], [3.45, 8.8, 8.99], [0.89, 9.5, 8.25], [3.45, 0.83, 4.03], [2.31, 7.57, 3.29], [1.74, 7.18, 6.54], [9.49, 1.29, 8.03], [4.79, 5.79, 6.3], [9.26, 9.33, 9.84], [1.01, 4.44, 3.19], [0.09, 4.26, 7.65]], "B": [[5.14, 0.68, 0.19], [5.04, 7.6, 3.97], [9.77, 8.4, 5.81], [7.16, 0.68, 9.37], [5.92, 9.82, 7.81], [8.83, 0.15, 5.18], [2.92, 1.46, 1.13], [3.76, 3.48, 4.76], [7.27, 2.94, 8.27], [2.62, 4.92, 7.76]], "O": [[5.76, 8.76, 3.67], [8.94, 1.07, 6.38], [7.35, 0.43, 4.87], [8.97, 9.35, 5.26], [1.94, 5.93, 2.88], [7.1, 2.82, 4.29], [10.28, 5.06, 4.07], [0.42, 4.23, 1.4], [5.26, 0.71, 3.69], [0.27, 8.73, 6.52], [3.54, 2.24, 5.18], [5.98, 9.39, 6.53], [7.14, 7.78, 1.71], [4.11, 1.56, 0.39], [0.73, 2.54, 3.13], [0.09, 2.51, 8.12], [1.82, 1.91, 0.49], [3.61, 5.21, 0.87], [2.07, 7.97, 4.98], [5.45, 4.72, 2.72], [9.15, 6.41, 0.85], [10.13, 9.22, 0.73], [7.06, 10.45, 8.28], [8.05, 1.93, 8.87], [7.15, 4.06, 9.02], [10.07, 10.47, 8.72], [9.65, 0.72, 4.13], [8.03, 0.13, 10.41], [1.97, 9.45, 9.8], [4.09, 7.17, 3.04], [6.0, 1.28, 9.9], [1.99, 3.79, 7.32], [2.95, 1.06, 2.4], [8.21, 6.38, 8.02], [3.08, 5.86, 6.81], [3.02, 4.06, 3.76], [9.67, 1.53, 1.18], [6.72, 2.78, 7.07], [7.14, 2.05, 1.68], [10.26, 5.06, 9.27], [10.46, 8.11, 9.0], [7.66, 5.43, 4.7], [1.39, 6.67, 0.16], [7.92, 8.24, 9.88], [3.8, 10.07, 5.17], [1.54, 8.6, 2.19], [5.33, 10.15, 0.86], [9.39, 4.43, 6.48], [0.59, 6.07, 7.26], [2.76, 5.09, 9.09], [5.63, 5.79, 7.78], [3.77, 7.39, 9.94], [7.7, 10.42, 2.36], [4.86, 4.28, 5.3], [6.71, 6.04, 10.28], [5.19, 6.98, 5.13], [2.46, 8.52, 7.48], [4.83, 9.72, 8.62], [1.72, 0.29, 7.21], [1.6, 0.25, 4.47], [0.65, 2.38, 5.6], [9.51, 7.1, 5.42]], "Si": [[6.95, 5.68, 8.67], [9.2, 5.44, 5.2], [2.92, 6.12, 10.36], [0.49, 1.45, 4.33], [7.74, 7.12, 0.36], [8.23, 0.92, 1.21]], "Sr": [[5.65, 3.71, 0.48], [9.5, 8.39, 2.84]]}}, "density": {"method": "The volume that VASP's r²SCAN+rVV10 gave after the learned potential's quench.", "known_error": "It was 4% from the measured density (root mean square) in 45 oxide glasses and dense films.", "g_per_cm3": 2.82}, "thermal_conductivity": {"method": "Calculated by the harmonic theory of Allen and Feldman, in r²SCAN+rVV10 without spin, by our plane-wave PAW DFT code. That relaxed the cell's atoms again at its volume, to 0.003 eV/Å, and found its force constants by perturbation theory, at 500 eV and Γ. They were interpolated to 4×4×4 wavevectors, with the long-ranged forces of the Born charges. A mode's diffusivity sums its couplings to the others by the heat flux, and we gave that sum's delta function a Gaussian's standard deviation of 1.6 meV, which is four spacings of the lower half of the modes. The modes have Bose–Einstein statistics, and the structure is frozen at every temperature. Anharmonicity, the long free paths of sound waves, any electrons' heat and a film's interfaces are left out.", "known_error": "It usually reads low, and it failed its check on films. For about 55 bulk oxide glasses at room temperature, it gave a median 0.8 of the measured value, and 0.65 to 1.1 for eight in ten. About a quarter of those were measured as diffusivities, which we multiplied by our own heat capacities. For 19 oxide and nitride films the median was 0.8 too, but that range was 0.5 to 1.6, and it predicted the changes between one laboratory's films no better than assuming none. In–Zn and In–Ga–Zn oxides read 0.45 to 0.75, and no oxide of Hf or Zr could be checked. Other temperatures are nearly unchecked, and the cold values can be much lower still, as Si₃N₄'s was at 100 K.", "at_300_k_w_per_m_k": 1.02, "along_x_y_and_z_at_300_k_w_per_m_k": [1.0, 1.07, 0.976], "by_temperature_w_per_m_k": {"100 K": 0.451, "150 K": 0.66, "200 K": 0.816, "250 K": 0.931, "300 K": 1.02, "400 K": 1.13, "500 K": 1.19, "600 K": 1.24}}, "dielectric_response": {"method": "Perturbation theory in r²SCAN+rVV10 by our DFT code, on a shifted 2×2×2 mesh, with the ions' part from the harmonic modes at Γ. One soft mode can dominate that part in a cell.", "known_error": "These weren't themselves checked against measurements. In 356 oxide cells both constants were a median 2% above those of a method in VASP, whose static constant erred by about 25% against measured oxides. That one was 1.6 to 1.8 times too high for five of nine films with much La or Zr, and only 0.4 to 0.6 of the four highest measured constants, those of Nb₂O₅, SrTa₂O₆, LaLuO₃ and a bismuth borate.", "electronic_dielectric_constant": 2.57, "static_dielectric_constant": 7.51, "mean_born_charges_e": {"Al": 2.74, "B": 2.29, "O": -1.73, "Si": 3.17, "Sr": 2.46}}, "run_times": ["r²SCAN+rVV10 relaxation, perturbation theory with a field and Allen–Feldman sums in our DFT code (102 atoms): 369 s on 16 vCPUs (AMD EPYC)."]}